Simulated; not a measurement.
{"formula": "Mo2C", "space_group": "P-31m", "property": "lattice thermal conductivity", "of": {"temperature_K": 600}, "method": {"name": "the phonons' Boltzmann equation with three-phonon, four-phonon and isotope scattering but none by electrons, and wave-like tunnelling between branches, on forces from r²SCAN", "program": "The DFT code, phono3py 4.13 and FourPhonon 1.3, with our own scripts for the force constants", "known_error": "In our test on six metals, against the lattice's part in published calculations that have the electrons' scattering, three came within 15% and three were about 2 to 4 times too high, and four carbides and nitrides that we checked for their high values were 4 to 9 times too high."}, "notes": ["The conductivity is a mean over directions, for the perfect lattice as it is at 0 K, whether or not that survives to this temperature.", "The force constants were fitted to the forces in 100 randomly displaced supercells, without the long-range forces of Born charges, which need a gap.", "In r²SCAN the crystal has no gap, or one of under 0.1 eV. Heat that electrons carry, which is most of a good metal's, is left out, and so is their scattering of phonons. In our test, InAs, InSb and black phosphorus, whose calculated gaps are under 0.1 eV, came within 13% of their measured conductivities. Cu, TiC and θ-TaN came within 15% of the lattice's part in published calculations that have that scattering, but W was 4 times as high. Al was about 2 to 3.5 times as high as published even without it. TiN, HfN, TaC and NbC, which were checked for their high values, were 4 to 9 times as high as published lattice parts.", "The strongest bonds set the cubic forces' share, which says little of a loosely held atom.", "The carriers' medians are weighted by the heat that each mode carries, and that of the free path needn't be the product of the other two. These medians follow whichever modes still carry the heat, so more scattering can raise them.", "Branches are counted from the lowest at each wavevector.", "The phonons' mesh has 1,331 wavevectors, and a listed mode's share of the heat is that of all its equivalent wavevectors together. The modes nearest Γ also stand for the longer waves that the mesh misses, so their shares, and those of the lowest frequencies, depend on the mesh.", "Tunnelling between branches is in the conductivity, and is left out of the shares of the heat and of the medians.", "The grains' walls are taken to scatter every phonon. The values by axis within one grain have the bulk crystal's tunnelling.", "The heat capacity and the diffusivity too are the vibrations' alone.", "The supercells' electrons are smeared by 0.2 eV, which weakens any anomaly that comes from the Fermi surface.", "Wavevectors q are in the reciprocal axes of the conventional cell."], "caution": "Some of these results are doubtful; see the notes after them.", "values": {"conductivity_W_per_m_K": 8.7, "conductivity_by_axis_W_per_m_K": {"a": 9.2, "b": 9.2, "c": 7.8}, "isotopically_pure_conductivity_W_per_m_K": 11, "conductivity_in_100_nm_grains_W_per_m_K": 6.5, "conductivity_by_axis_within_one_100_nm_grain_W_per_m_K": {"a": 6.8, "b": 6.8, "c": 5.9}, "frequency_below_which_heat_is_carried_in_100_nm_grains_cm-1": {"50%": 114, "90%": 227}, "percent_of_heat_by_the_lowest_three_branches_in_100_nm_grains": 57, "lattice_thermal_diffusivity_mm2_per_s": 2.8, "isochoric_heat_capacity_MJ_per_m3_K": 3.11, "heat_carriers": {"median_free_path_nm": 24, "median_speed_km_per_s": 2.9, "median_lifetime_ps": 9.4, "percent_of_heat_capacity_that_carries_half_the_heat": 2.1}, "frequency_below_which_heat_is_carried_cm-1": {"50%": 104, "90%": 210}, "percent_of_heat_by_frequency_cm-1": {"0 to 50": 13, "50 to 75": 12, "75 to 100": 22, "100 to 125": 20, "125 to 150": 8, "150 to 175": 7, "175 to 200": 6, "200 to 225": 3, "225 to 250": 3, "over 250": 5}, "percent_of_heat_by_branch": {"1": 23, "2": 19, "3": 24, "4": 3, "5": 5, "6": 2, "7 to 27": 25}, "modes_that_carry_the_most_heat": [{"branch": 3, "at": "q = (1/11, 0, 1/11)", "equivalent_wavevectors": 12, "frequency_cm-1": 69, "speed_km_per_s": 6.9, "lifetime_ps": 14, "percent_of_heat": 3.9}, {"branch": 3, "at": "q = (1/11, 0, 0)", "equivalent_wavevectors": 6, "frequency_cm-1": 50, "speed_km_per_s": 7.2, "lifetime_ps": 17, "percent_of_heat": 3.1}, {"branch": 3, "at": "q = (2/11, 0, 1/11)", "equivalent_wavevectors": 12, "frequency_cm-1": 105, "speed_km_per_s": 5.7, "lifetime_ps": 16, "percent_of_heat": 2.5}, {"branch": 3, "at": "q = (1/11, 0, 2/11)", "equivalent_wavevectors": 12, "frequency_cm-1": 98, "speed_km_per_s": 5.5, "lifetime_ps": 14, "percent_of_heat": 2.0}, {"branch": 3, "at": "q = (1/11, 1/11, 0)", "equivalent_wavevectors": 6, "frequency_cm-1": 84, "speed_km_per_s": 6.8, "lifetime_ps": 16, "percent_of_heat": 2.0}, {"branch": 1, "at": "q = (1/11, 0, 1/11)", "equivalent_wavevectors": 12, "frequency_cm-1": 32, "speed_km_per_s": 3.5, "lifetime_ps": 26, "percent_of_heat": 2.0}, {"branch": 2, "at": "q = (1/11, 0, 0)", "equivalent_wavevectors": 6, "frequency_cm-1": 30, "speed_km_per_s": 4.4, "lifetime_ps": 24, "percent_of_heat": 1.6}, {"branch": 3, "at": "q = (2/11, 0, 0)", "equivalent_wavevectors": 6, "frequency_cm-1": 96, "speed_km_per_s": 6.4, "lifetime_ps": 14, "percent_of_heat": 1.4}], "heat_capacity_weighted_anharmonic_linewidth_percent_of_frequency": 0.52, "cubic_forces_at_classical_thermal_displacements_percent_of_harmonic": 20, "four_phonon_percent_of_heat_carrying_phonons_scattering": 10, "tunnelling_percent_of_conductivity": 2}, "structure": {"cell": {"a": 5.214, "c": 4.756}, "sites": [["Mo", "6k", 0.3333, 0, 0.2485], ["C", "1a", 0, 0, 0], ["C", "2d", "1/3", "2/3", 0.5]], "relaxed_in": "r²SCAN", "starting_structure": "a calculated one from the Open Quantum Materials Database"}, "ground_state": {"method": "r²SCAN", "program": "dft", "energy_above_hull_meV_per_atom": 19, "magnetic_order": "none"}, "notes_on_the_results": {"notes": ["Its phonons live so long that scattering by electrons, which is left out, may well dominate. So the conductivity may be several times too high, and fall too fast with temperature.", "The conductivity would be 17% higher without four-phonon scattering, and unchanged in the relaxation-time approximation.", "Our own correction for the longest sound waves, which phono3py's mesh samples poorly, gives 7% of the conductivity.", "By the fitted force constants, the lowest optical mode at Γ is 128 cm⁻¹, with 100% of its kinetic energy on Mo; and the lowest mode of the waves that double the cell, at A, is 98 cm⁻¹, moving the atoms mostly perpendicular to c, with 98% of its kinetic energy on Mo.", "A separate calculation of its harmonic spectrum, by frozen waves, found no imaginary mode at its own wavevectors.", "The remaining notes are on the crystal's structure and ground state.", "The crystal lies 19 meV per atom above another structure of this formula, one from the Materials Project in space group Pbcn."]}, "run_times": {"this_property": ["Drawing of randomly displaced supercells: 1 s on 4 vCPUs (AMD EPYC).", "r²SCAN single point, 104 runs: from 12 s (27 atoms, 60 k-points) to 56 s (45 atoms, 48 k-points) on 16 vCPUs (AMD EPYC), summing to 46 min.", "phono3py and FourPhonon, phonon Boltzmann transport with three-phonon scattering and randomly sampled four-phonon processes, after a fit of force constants to given forces (9 atoms, 1,331 three-phonon q-points): 4.2 min on 16 vCPUs (Intel Xeon).", "Together these used 14 vCPU-hours."]}}